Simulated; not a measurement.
{"formula": "LiCo(SO4)F", "space_group": "P-1", "property": "altermagnetism and spin splitting", "method": {"name": "r²SCAN+U (U = 2.3 eV on Co)", "program": "dft", "known_error": "Its classing of a given order agreed with a second analysis for all 137 antiferromagnets in our tests, so it is as sure as the calculated order and structure."}, "notes": ["The remaining notes are on the crystal's structure and ground state.", "In our tests on oxides, the gap in r²SCAN with a U missed measured ones by 0.5 eV on average, and was about as often too wide as too narrow.", "r²SCAN+U can choose the wrong magnetic order, or give one to a crystal that really has none."], "values": {"is_altermagnet": false, "largest_spin_moment_within_a_sphere_μB": 2.62}, "structure": {"cell": {"a": 5.163, "b": 5.433, "c": 7.217, "alpha": 106.47, "beta": 108.25, "gamma": 99.05}, "sites": [["Li", "2i", 0.281, 0.6485, 0.3049], ["Co", "1a", 0, 0, 0], ["Co", "1b", 0, 0, 0.5], ["S", "2i", 0.3231, 0.6441, 0.7525], ["O", "2i", 0.088, 0.646, 0.8292], ["O", "2i", 0.2861, 0.7824, 0.5995], ["O", "2i", 0.3208, 0.3643, 0.6456], ["O", "2i", 0.4027, 0.2314, 0.0729], ["F", "2i", 0.1296, 0.918, 0.2604]], "relaxed_in": "r²SCAN+U (U = 2.3 eV on Co)", "starting_structure": "a calculated one from the Materials Project"}, "ground_state": {"method": "r²SCAN+U", "program": "dft", "energy_above_hull_meV_per_atom": 6, "magnetic_order": "antiferromagnetic"}, "notes_on_the_results": {"notes": ["In the calculated order, spins are opposed in all of the Co1–Co2 pairs at 3.61 Å and in all of the Co1–Co1 pairs at 5.16 Å. An element's sites are numbered as they come in the structure. The real crystal's pattern can be another.", "It isn't an altermagnet, since a translation takes one spin's atoms to the other's, which makes the two spins' bands the same at every k-point. None of the orders that were searched is one."]}}